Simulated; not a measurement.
{"step": "CH3CH(CH3)NC(CH3)NC(CH)CH3* → CH3CH(CH3)NCCH3* + CH3C(CH)N*", "face": "NiAl(110)", "about": "Part of a network of reactions for the thermal atomic layer deposition of NiAl on itself. The slab was cut from the crystal at rev-vdW-DF2's lattice (a = 2.881 Å), and is 6.2 Å thick, with its lowest 50% of atoms held and Al and Ni outermost. In rev-vdW-DF2 it had the lowest surface energy of 8 endings of 5 low-index faces that aren't polar, each in its smallest cell, at chemical potentials midway between those of the film's equilibria with its two neighbouring solids. In rev-vdW-DF2's tests of this slab with Cl, CO and an adatom, a finer k-mesh than the energies' moved an energy of adsorption by up to 0.02 eV (1.2%), a wider cell (where the site was the same) by 0.01 eV (1.1%), and more held layers by 0.04 eV (2.9%), where the percentages are of those energies' mean size.", "method": "Plane-wave PAW DFT in our DFT code. rev-vdW-DF2 made the structures and vibrations, from starts that learned potentials proposed, and r²SCAN+rVV10, optB88-vdW and RPBE are single points on those structures. optB88-vdW is close kin to rev-vdW-DF2, so their agreement shows little, and RPBE has no dispersion, so it binds large fragments too weakly. A star marks what is adsorbed. Each fragment is alone in its cell on a clean face, where a film that grows is crowded and rough. Energies are electronic, with no zero-point energy unless they say so. The slab is Al56Ni56, with its lowest 56 atoms held, in a cell of 1.64 nm² by 25 Å, with a dipole correction. Its k-mesh is 2×2 shifted for structures and 3×3 for energies, which are extrapolated from a Gaussian smearing of 0.2 eV. Each energy had a search for lower electronic states. rev-vdW-DF2's also tested for a magnet, and the other methods have spin only where it found one. Wavenumbers are with the slab held still, so by the reduced mass the stretch of a bond to one of its atoms is too low, by up to about half where that atom is much the lighter. Reactants and products are each at their lowest found, and apart, from runs that aren't among those timed here. Atoms count as bonded within 1.22 times the sum of their covalent radii plus 0.1 Å, and hollows of different stacking aren't told apart.", "search": "The learned potential PET-MAD began 18 scans and 40 guesses with the bonds half made, and refined the lowest, which it also tried at 24 other places. Another learned potential climbed from 32 copies of the lowest tops. DFT tried 3 of the lowest paths, and a lower one may exist. Moves between sites and conformers are taken to be faster than the step. One calculator jumped between all these structures, which is the likely cause of any warning on its trajectory's energy.", "known_errors": ["Against 15 barriers of small molecules on Ru, Rh, Ir and NiAl, derived from measurements (three are those of functionals that match molecular beams, one of them RPBE), the mean absolute error was 0.41 eV (46% of the mean size) in rev-vdW-DF2, 0.50 (55%) in r²SCAN+rVV10, 0.35 (39%) in optB88-vdW and 0.16 (18%) in RPBE. On average rev-vdW-DF2 put the 7 from the gas 0.56 eV (77%) too low, the 5 splittings on the surface 0.29 eV (31%) too low and the 3 recombinations 0.28 eV (22%) too high. In rev-vdW-DF2, 29 differences between them of over 0.2 eV (0.87 on average) were 58% off, and 86% had the right sign. So rev-vdW-DF2 missed our pass mark (0.2 eV and 25%, with differences under 50% off and 85% right in sign). RPBE met it. Trends between faces are barely tested. No measured case had a halogen, a precursor or a large ligand, or was on Mo or a silicide.", "A random 162 steps were searched again on PET-MAD alone, about three times as hard and from another seed. In rev-vdW-DF2 its top was over 0.1 eV lower (about 14% of a typical barrier) in 24, and that much higher in 11. Only 10 of the lower ones were converged saddles that lead to the products, and those were at most 0.5 eV lower.", "As a test of the program alone, VASP made r²SCAN+rVV10 single points on the same structures for 1099 steps of smaller fragments without spin. Its barriers differed from our DFT code's by a mean 0.004 eV (0.6% of their mean size), and by at most 0.03."], "outcome": "The top is a saddle that was converged on DFT's forces, with a negative curvature along its mode. DFT relaxations from its two sides gave the structures before and after it. Those could stop at 0.05 eV/Å, so either may be a shelf and no true minimum.", "top_above_the_reactants_eV": {"rev-vdW-DF2": 1.06, "r²SCAN+rVV10": 1.05, "optB88-vdW": 1.04, "RPBE": 1.27, "range": "0.23 eV, 21% of their mean size (0.02 eV without RPBE)"}, "reaction_energy_eV": {"rev-vdW-DF2": 0.27, "r²SCAN+rVV10": 0.18, "optB88-vdW": 0.27, "RPBE": 0.16, "range": "0.11 eV, 50% of their mean size (0.09 eV without RPBE)", "signs": "agree"}, "rates": {"about": "By transition-state theory, at kT/h over the highest in free energy of the top and the two sides, with no tunnelling, diffusion or count of equivalent paths. Where two fragments meet, a constant is per site, and is to be multiplied by both coverages. The adsorbate's atoms vibrate harmonically on a rigid slab, with imaginary modes and those under 50 cm⁻¹ raised to that, which understates the entropy of what is loosely bound.", "°C": [200, 300, 400], "forward": {"rev-vdW-DF2_zero_point_change_to_the_top_eV": -0.1, "rev-vdW-DF2_prefactor_over_the_top_at_300_°C_per_s": "7.9e+12", "log10_rate_constant_per_s": {"rev-vdW-DF2": [2.6, 4.4, 5.7], "r²SCAN+rVV10": [2.7, 4.5, 5.8], "optB88-vdW": [2.8, 4.6, 5.9], "RPBE": [0.4, 2.6, 4.2], "range": [2.4, 2.0, 1.7], "range_without_RPBE": [0.2, 0.2, 0.2]}}, "backward": {"rev-vdW-DF2_zero_point_change_to_the_top_eV": 0.0, "rev-vdW-DF2_prefactor_over_the_top_at_300_°C_per_s": "1.0e+12", "log10_rate_constant_per_s": {"rev-vdW-DF2": [3.6, 5.1, 6.1], "r²SCAN+rVV10": [2.8, 4.4, 5.5], "optB88-vdW": [3.8, 5.3, 6.3], "RPBE": [0.2, 2.3, 3.7], "range": [3.6, 3.0, 2.6], "range_without_RPBE": [1.0, 0.9, 0.8]}}}, "in_rev-vdW-DF2": {"apart": {"CH3CH(CH3)NC(CH3)NC(CH)CH3*": "C to 1 Al and 1 Ni; C to 1 Ni; N to 1 Al and 1 Ni; N to 1 Al", "CH3CH(CH3)NCCH3*": "C to 1 Ni; N to 1 Al", "CH3C(CH)N*": "C to 1 Al and 2 Ni; C to 1 Ni; N to 2 Al and 1 Ni"}, "along_the_path": {"before": {"eV_against_the_top_on_the_structures_mesh": -0.96, "parting_N8–C9_Å": 1.38, "bonded": "C to 1 Al and 1 Ni; C to 1 Ni; N to 1 Al and 1 Ni; N to 1 Al"}, "top": {"eV_against_the_top_on_the_structures_mesh": 0.0, "parting_N8–C9_Å": 1.9, "bonded": "C to 1 Al and 1 Ni; C to 1 Ni (×2); N to 1 Al and 1 Ni; N to 1 Al"}, "after": {"eV_against_the_top_on_the_structures_mesh": -0.65, "parting_N8–C9_Å": 2.97, "bonded": "C to 1 Al and 1 Ni; C to 1 Ni; N to 1 Al and 2 Ni; C to 2 Ni; N to 1 Al"}}, "at_the_top": {"bonds_to_the_slab_Å": {"C1–Al(s)": [1.99], "C1–Ni(s)": [2.1], "C3–Ni(s)": [2.13], "N8–Al(s)": [1.88], "N8–Ni(s)": [2.0], "C9–Ni(s)": [1.92], "N14–Al(s)": [1.91]}, "own_bonds_Å": {"C1–C3": 1.41, "C3–C4": 1.51, "C3–N8": 1.39, "C9–C10": 1.5, "C9–N14": 1.34, "N14–C15": 1.48, "C15–C17": 1.52, "C15–C21": 1.53}, "bader_charge_e": -2.22, "bader_charges_e": {"C1": -0.82, "C3": 0.32, "C4": 0.02, "N8": -1.31, "C9": 0.46, "C10": 0.02, "N14": -1.35, "C15": 0.34, "C17": 0.01, "C21": 0.02}, "work_function_eV": {"clean": 4.87, "with_it": 4.09}, "d_band_centre_of_the_bonded_atoms_when_clean_eV": -1.54, "largest_move_of_a_slab_atom_Å": 0.35, "wavenumbers_cm-1": "416i 52 56 109 126 142 158 182 194 206 226 234 269 275 293 299 307 335 398 419 456 498 523 563 636 641 823 840 884 891 900 927 952 979 981 1000 1057 1066 1109 1116 1162 1248 1296 1322 1324 1336 1342 1346 1350 1362 1414 1419 1423 1425 1428 1435 1436 1447 2914 2920 2923 2930 2942 2955 2981 2983 2985 2999 3006 3018 3026 3042", "structure_Å": "C1 0.00 0.00 1.48; H2 -0.86 0.03 2.17; C3 0.99 -0.96 1.79; C4 0.84 -1.91 2.96; H5 -0.21 -2.17 3.13; H6 1.23 -1.43 3.88; H7 1.42 -2.83 2.80; N8 2.25 -0.90 1.21; C9 3.50 0.40 1.82; C10 2.84 1.10 2.99; H11 2.81 0.46 3.89; H12 3.43 2.00 3.23; H13 1.82 1.40 2.74; N14 4.71 -0.15 1.91; C15 5.29 -0.54 3.22; H16 4.89 0.14 3.99; C17 6.81 -0.39 3.21; H18 7.22 -0.66 4.19; H19 7.27 -1.04 2.45; H20 7.10 0.65 2.99; C21 4.88 -1.98 3.56; H22 5.27 -2.67 2.80; H23 3.78 -2.08 3.58; H24 5.27 -2.27 4.54; Al(s) 0.27 1.36 0.05; Ni(s) 0.10 -1.40 -0.09; Al(s) 2.82 -2.25 0.03; Ni(s) 2.85 0.60 0.02; Al(s) 5.22 -0.52 0.11"}}, "notes": ["Whatever has over nine atoms other than H is in a wider cell than the rest. Each energy is taken against its own cell's clean slab."], "run_times": ["a search for a fragment's poses with the learned potential PET-MAD (136 atoms): 1,112 s on 16 vCPUs (AMD EPYC).", "a search for a step's saddles with the learned potential PET-MAD (136 atoms): 1,161 s on 16 vCPUs (AMD EPYC).", "rev-vdW-DF2 search for a saddle and its ends in our DFT code, with the learned potential PET-MAD choosing the steps (136 atoms): 2,222 s on 16 vCPUs (Intel Xeon).", "rev-vdW-DF2 relaxation of a slab in our DFT code (112 atoms): 39 s on 16 vCPUs (AMD EPYC).", "rev-vdW-DF2 single point on a slab in our DFT code, with a search for lower electronic states, 3 runs (112 to 136 atoms): 30 to 969 s each on 16 vCPUs (AMD EPYC, Intel Xeon).", "r²SCAN+rVV10 single point on a slab in our DFT code, with a search for lower electronic states, 2 runs (112 to 136 atoms): 181 to 370 s each on 16 vCPUs (AMD EPYC, Intel Xeon).", "optB88-vdW single point on a slab in our DFT code, with a search for lower electronic states, 2 runs (112 to 136 atoms): 49 to 113 s each on 16 vCPUs (AMD EPYC, Intel Xeon).", "RPBE single point on a slab in our DFT code, with a search for lower electronic states, 2 runs (112 to 136 atoms): 39 to 96 s each on 16 vCPUs (AMD EPYC).", "searches for saddles and their ends with a learned potential, and not DFT (136 atoms): 8 s on one shared H100.", "rev-vdW-DF2 force constants of an adsorbate by finite differences in our DFT code, 4 runs (136 atoms): 942 to 2,004 s each on 16 vCPUs (AMD EPYC, Intel Xeon)."]}